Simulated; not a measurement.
{"formula": "Pb2ZnNpO6", "space_group": "P2_1/c", "property": "magnetic ground state among collinear orders", "method": {"name": "r²SCAN+U (U = 1 eV on Np)", "program": "dft", "known_error": "Our tests don't give its error for the magnetic order of a compound of Np or Pu, and it can choose the wrong order, or give one to a crystal that really has none."}, "notes": ["The moments are spins alone, and a site's is that within a sphere whose radius is about 0.4 of its atom's shortest bond.", "A label such as O1 counts that element's sites, in the structure's order.", "The values with spin–orbit coupling rest on a further run, with no atom moved and the spins started along c. All the others leave it out. A small change in an actinide's spin doesn't show that the coupling matters little.", "The moments on neptunium are the spins alone, without the orbital moment, which opposes the spin and is usually as large or larger. The real moments on neptunium, and their order, may be quite different, or they may vanish.", "With spin–orbit coupling a gap in r²SCAN+U is usually too narrow, so it needn't be nearer the real one than the gap without."], "caution": "Some of these results are doubtful; see the notes after them.", "values": {"magnetic_order": "antiferromagnetic", "kind_of_order_is_decided_in_this_method": true, "net_moment_μB_per_formula_unit": 0.0, "site_moments_μB": {"Np": [1.04, -1.04], "O1": [0.04, -0.04], "O2": [0.05, -0.05], "O3": [0.05, -0.05]}, "with_spin_orbit": {"sizes_of_spin_moments_μB": {"Np": 0.96}}, "without_it_on_the_same_k_points": {"sizes_of_spin_moments_μB": {"Np": 1.04}}, "list_of_orders": [{"order": "the ground state's order (spins opposed in none of the Np–Np pairs at 5.78 Å, 2/3 at 5.82 Å and all at 5.86 Å)", "energy_meV_per_magnetic_atom": -1.8}, {"order": "spins opposed in all of the Np–Np pairs at 5.78 Å, 2/3 at 5.82 Å and half at 5.86 Å", "energy_meV_per_magnetic_atom": -1.6}, {"order": "spins opposed in all of the Np–Np pairs at 5.78 Å, none at 5.82 Å and all at 5.86 Å", "energy_meV_per_magnetic_atom": -1.6}, {"order": "spins opposed in none of the Np–Np pairs at 5.78 Å, 2/3 at 5.82 Å and half at 5.86 Å", "energy_meV_per_magnetic_atom": -1.5}, {"order": "parallel spins", "energy_meV_per_magnetic_atom": 0}]}, "structure": {"cell": {"a": 5.778, "b": 5.809, "c": 10.094, "beta": 124.43}, "sites": [["Pb", "4e", 0.2321, 0.0352, 0.7445], ["Zn", "2a", 0, 0, 0], ["Np", "2d", 0.5, 0, 0.5], ["O", "4e", 0.1843, 0.0209, 0.2481], ["O", "4e", 0.2304, 0.7014, 0.0222], ["O", "4e", 0.3281, 0.2169, 0.029]], "relaxed_in": "r²SCAN+U (U = 1 eV on Np)", "starting_structure": "a calculated one from the Alexandria database"}, "ground_state": {"method": "r²SCAN+U", "program": "dft", "energy_above_hull_meV_per_atom": 52}, "notes_on_the_results": {"notes": ["By their coarse meshes of k-points, the list's energies can be several meV off.", "Spins are parallel out to 5.78 Å, and opposed in 2/3 of the Np–Np pairs at 5.82 Å and in all at 5.86 Å. The spins form alternating (001) layers, 4.2 Å apart.", "This is the lowest state found from nine collinear starts. The list's distances and energies, per Np, are from rougher runs with fewer k-points, on the structure relaxed from parallel spins. With the full k-points, and relaxed only where that promised a gain, this state lies 1.8 meV per Np below parallel spins. Relaxing this order promised next to no gain, so its structure is the one to which the parallel start relaxed. The list leaves out further states, from −1.3 up.", "The electrons with a U may settle in several states, and this is the lowest that a search found in this cell."]}}